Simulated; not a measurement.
{"formula": "Co2CuSnGe", "space_group": "Pmma", "property": "electric field gradients and quadrupole couplings", "method": {"name": "r²SCAN", "program": "dft", "known_error": "In our tests on 74 crystals, none a known magnet or with a U, 83 quadrupole couplings lay typically 10% from the measured ones, but small ones can be far off, and in four salts with nearly degenerate d orbitals Fe's Mössbauer splittings were mostly 1.6 to 3 times too large."}, "notes": ["The gradients are for atoms at rest. Vzz is the tensor's principal value of largest size. A coupling is the size of eQVzz/h, for the isotope's tabulated quadrupole moment Q (Stone, IAEA, INDC(NDS)-0833, 2021). A site's number counts its element's sites in the structure's order.", "Spin–orbit coupling is left out, which can move the gradients at and beside Sn. In our tests it moved some heavy elements' by next to nothing, and Bi's in Bi₂Se₃ by over half.", "The gradients are those of the magnetic state, whose order, uneven filling of the orbitals or slight distortion can give a site a gradient or an asymmetry that the structure's symmetry forbids. Where it makes a site's atoms differ, the largest is given. An NQR line leaves out the hyperfine field of that order, which would split it.", "The remaining notes are on the crystal's structure and ground state.", "r²SCAN puts the magnetic metals Cr, Fe and Co too low in energy beside many of their compounds, so one that has been made can seem unstable, most of all where that element is among its competing phases. r²SCAN puts grey tin, the reference for Sn, about 0.1 eV per atom too far below white tin, the metal (against the real difference in Mehl et al., arXiv:2010.07168). So a metal's formation energy can be about 0.1 eV too high for each Sn atom, as our fit to measured intermetallics also finds, with a wide scatter. That changes its energy above the hull only where elemental Sn is a competing phase.", "r²SCAN can give a metal moments that are too large, or that the real one lacks, and can choose the wrong order."], "caution": "The crystal's structure or ground state is in some doubt; see the notes after the results.", "values": {"sites": {"Co1": {"Vzz_1e21_V_per_m2": -3.9, "asymmetry": 0.27, "isotope": "59Co", "quadrupole_coupling_size_MHz": 39.6, "highest_NQR_line_MHz": 8.42}, "Co2": {"Vzz_1e21_V_per_m2": -3.16, "asymmetry": 0.72, "isotope": "59Co", "quadrupole_coupling_size_MHz": 32.1, "highest_NQR_line_MHz": 6.49}, "Cu": {"Vzz_1e21_V_per_m2": 5.36, "asymmetry": 0.14, "Vzz_axis": "at 71° to its shortest bond (to Cu)", "isotope": "63Cu", "quadrupole_coupling_size_MHz": 28.5, "highest_NQR_line_MHz": 14.3}, "Sn": {"Vzz_1e21_V_per_m2": -18.6, "asymmetry": 0.38}, "Ge": {"Vzz_1e21_V_per_m2": 18.6, "asymmetry": 0.65, "isotope": "73Ge", "quadrupole_coupling_size_MHz": 88.1, "highest_NQR_line_MHz": 14.2}}}, "structure": {"cell": {"a": 4.987, "b": 4.136, "c": 6.741}, "sites": [["Co", "2a", 0, 0, 0], ["Co", "2e", 0.25, 0, 0.3611], ["Cu", "2d", 0, 0.5, 0.5], ["Sn", "2f", 0.25, 0.5, 0.1329], ["Ge", "2e", 0.25, 0, 0.7023]], "relaxed_in": "r²SCAN", "starting_structure": "a calculated one, made by putting other elements into a structure from the Materials Project or the Crystallography Open Database and relaxing it with the learned potential PET-OMat"}, "ground_state": {"method": "r²SCAN", "program": "dft", "energy_above_hull_meV_per_atom": 47, "magnetic_order": "ferromagnetic", "kind_of_order_is_decided_in_this_method": false}, "notes_on_the_results": {"notes": ["Among the atoms of Cu, Vzz lies along 2 different directions.", "By Löwdin's projections, Cu's d orbitals hold 9.74 electrons, and dxy + dx²−y² − (dxz + dyz)/2 − dz² is −0.02, with z along the axis of Vzz. These counts move charge from anions to cations, so they compare only between sites with like neighbours, and to about 0.03 electron. A positive imbalance makes Vzz more positive, but uneven p orbitals, which aren't counted, often outweigh it.", "At Co1, Co2, Sn and Ge, a coarser mesh of k-points may change the gradient by up to a quarter, or by 0.04 × 10²¹ V/m² where it is small.", "The remaining notes are on the crystal's structure and ground state.", "The magnetic order is undecided, since the lowest states are too close to rank with confidence."]}, "run_times": {"this_property": ["r²SCAN single point with electric field gradients, 2 runs (10 atoms, spin-polarised): 51 s (1,386 k-points) and 2.3 min (2,808 k-points) on 16 vCPUs (AMD EPYC).", "r²SCAN single point (10 atoms, 672 k-points, spin-polarised): 58 s on 16 vCPUs (Intel Xeon).", "Together these used 66 vCPU-minutes."]}}